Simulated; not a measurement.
{"property": "local vibrational modes of a defect", "host": "bulk hexagonal BN", "formula": "BN", "defect": "C on a site of B paired with Mg on a site of B", "symbol": "C_B–Mg_B", "charge": "+1", "space_group_of_the_host": "P6_3/mmc", "series": ["Local modes of C on a site of B paired with another defect, in bulk hexagonal BN", "Local modes of C_B–Mg_B in bulk hexagonal BN, by charge", "Local modes of C_B–Mg_B(+1) across hosts"], "method": "Every value is calculated by DFT, and not measured, in the plane-wave PAW program VASP 6.6.1, and is in the meta-GGA r²SCAN unless it's under another method's name. The cell has 96 sites, on the measured lattice (Wyckoff, Crystal Structures, volume 1, 1963), with one mean-value k-point, a cutoff of 500 eV and the PAW files B_GW, C_GW_new, Mg and N_GW_new. Its charge has a uniform background, and its forces no correction for that. Each run began with a rough one in PBEsol, from neutral atoms, whose mismatch in charge can set off a BRMIX warning there. The form and spin that it starts from were the lowest at this charge in HSE06, in a search of many sites, shapes and spins in our DFT code, on an earlier build, in which this charge is stable for some Fermi levels. That leaves out states whose carrier spreads into the host's bands. Such a search misses a lower form in about 4% of cases. r²SCAN relaxed that start, and moved the light atom (C#1) by ±0.02 Å along three axes. The other force constants began as the perfect supercell's in r²SCAN, with guessed springs for new bonds. Those that a local mode needs were then calculated, by further moves along it, until at least 95% of it lay along calculated moves. That analysis is by our own code. To compare methods, the screened hybrid HSE06 and the GGAs PBEsol and RPBE were each set to relax the defect in that cell, and to move it there along the highest of those modes, up to three (only the highest of a degenerate set), allowing for a small change in their shape. All keep that one lattice. Each method's own would change its values. There is no dispersion term, spin–orbit coupling, temperature or zero-point expansion of the lattice.", "lab_check": "For modes of heavier atoms, r²SCAN passed a check against 45 measured lines in semiconductors, with none in an oxide. It found no mode for one. Its harmonic values of the rest were 2.0% off on average and 9% at worst, and its changes between defects in one host were 8% off, with the right sign in 269 of the 270 that were over 3%. HSE06 was about 2% off, and PBEsol and RPBE 3 to 4% too low. Over both H and heavier atoms, 45 isotope shifts were 4.6% off. Most of the measured lines were read in abstracts, reviews and tables, and no mode in a gap of the host's bands was among them.", "known_error": "In 95 defects in oxides, nitrides and other crystals with wide gaps, a cell of about twice this size changed local modes by 0.5% on average and 2.6% at most, but for one that relaxed otherwise. A 2×2×2 k-mesh changed those of about 120 defects by 0.2% on average and 3% at most. Harder PAW files at 950 eV changed 115 defects' modes by 0.5% on average and 7% at most. Moving every atom changed three defects' by at most 0.2%. A mode near a band's edge can count as local in one cell and not in another, and one can be missed if it's weakly localised, above all in a gap, or if it lies mostly on a displaced neighbour. Under 1,000 cm⁻¹ HSE06's values, which come from its forces, are now and then rough. ", "definitions": "A local mode here lies outside the perfect crystal's phonon bands (over 1% above their top, or in a gap and 2.5% clear of them), and has at least 30% of its kinetic energy on the light atoms and their neighbours. The defect's other atoms may have modes of their own, which are given apart, and only where they were calculated and lie over 2% above the bands. The point group is that of the atoms within about 3 Å of the defect, to 0.05 Å. Modes that it makes degenerate are given as one, at their mean, since the cell's shape and its k-points can split them, and can lower the point group too. Wavenumbers are harmonic unless they're called anharmonic, and are for each element's commonest isotope. Whether a mode shows in infrared absorption or Raman scattering isn't calculated. A light atom's force constants and own wavenumbers are with every other atom held, along its three principal axes, and aren't lines of a spectrum. Its quartiles are those of the wavenumbers among which its kinetic energy along that axis is shared once all atoms move. Inside the host's bands these are rough, since they rest mostly on the perfect crystal's force constants, and are no sharp lines. A small v is a vacancy.", "structure_in_r²SCAN": {"shape": "One C lies on a 3-fold site of B, with 3 N at 1.31 to 1.41 Å. One Mg lies between the sites, with 4 N at 1.96 to 2.14 Å. A 3-fold site of B is empty, 2.57 Å from the C and 1.23 Å from the Mg. Those two atoms are 2.85 Å apart.", "point_group": "C1", "atoms_Å": {"C#1": "0.000 0.000 0.000", "N#2": "-1.145 -0.607 -0.161", "N#3": "0.038 1.374 0.112", "N#4": "1.197 -0.739 0.030", "Mg#5": "-1.240 -2.282 -1.179", "N#6": "0.084 -3.055 0.043", "N#7": "-2.563 -3.065 0.033"}, "largest_force_left_eV/Å": 0.007}, "electrons_in_r²SCAN": {"net_spin_μB": 1, "moments_in_the_atoms'_spheres_μB": {"N#6": 0.33, "N#7": 0.35}, "least_gap_within_one_spin_at_the_k_point_eV": 0.93, "energies_of_other_net_spins_above_it_unrelaxed_eV": {"3 μB": 3.84}}, "top_of_the_host's_phonon_bands_in_r²SCAN": "1541 cm⁻¹, from the force constants of a perfect cell of 168 sites. Those lack the long-range field of the longest longitudinal optical waves, which may lie higher, or in a gap. Without that field a gap among the optical bands can also close, and a mode in it then isn't listed.", "local_modes": [{"r²SCAN_wavenumber_cm⁻¹": 1582, "degeneracy": 1, "lies": "3% above the host's phonon bands, but so near them that the longest longitudinal optical waves, which the cell lacks, may reach it", "motion": "It mainly stretches N#2–C#1.", "shares_of_its_kinetic_energy": {"C#1": 0.47, "N#2": 0.25, "N#3": 0.03}, "moves_for_a_longest_of_1": {"C#1": "0.86 0.51 0.11", "N#2": "-0.62 -0.25 -0.07", "N#3": "-0.22 -0.10 -0.01", "N#4": "-0.10 -0.14 -0.01", "N#6": "-0.05 -0.07 0.00", "N#7": "-0.02 0.10 0.00"}, "changes_of_bonds_with_those_moves": {"C#1–N#2": 1.67, "C#1–N#3": -0.64, "C#1–N#4": -0.47}, "direction_of_C#1's_move": "84° from the c axis", "isotopes_in_r²SCAN": [{"change": "¹³C in place of ¹²C at C#1", "no_value": "It then mixes with other modes, or no longer counts as local."}, {"change": "¹⁵N in place of ¹⁴N at N#2", "wavenumber_cm⁻¹": 1569, "shift_cm⁻¹": -12.4}], "by_method_cm⁻¹": {"r²SCAN": 1582, "HSE06": 1606, "PBEsol": 1571, "RPBE": 1569}, "methods'_range_as_%_of_their_mean": 2.4}], "light_atoms_in_r²SCAN": [{"atom": "C#1", "neighbours_Å": {"N#2": 1.306, "N#3": 1.379, "N#4": 1.407}, "principal_axes": [{"axis": "-0.85 -0.51 -0.11", "force_constant_eV/Å²": 73.4, "own_wavenumber_cm⁻¹": 1290, "quartiles_cm⁻¹": [740, 1450, 1580]}, {"axis": "-0.52 0.85 0.05", "force_constant_eV/Å²": 55.6, "own_wavenumber_cm⁻¹": 1123, "quartiles_cm⁻¹": [690, 1230, 1330]}, {"axis": "-0.07 -0.10 0.99", "force_constant_eV/Å²": 21.3, "own_wavenumber_cm⁻¹": 695, "quartiles_cm⁻¹": [670, 780, 810]}]}], "bonds_by_method_Å": {"C#1–N#2": {"r²SCAN": 1.306, "HSE06": 1.304, "PBEsol": 1.31, "RPBE": 1.312}}, "host_crystal": {"primitive_cell_Å": ["2.5040 0.0000 0.0000", "-1.2520 2.1685 0.0000", "0.0000 0.0000 6.6610"], "supercell_matrices": {"96 sites": [[3, 0, 1], [-3, 0, 1], [-2, -4, -1]]}}, "run_times": ["r²SCAN relaxation, force constants and local modes, in VASP, in the small cell (96 atoms): 2,738 s on 16 vCPUs (Intel Xeon).", "HSE06 relaxation and displacements, in VASP, in the small cell (96 atoms): 1,842 s on 32 vCPUs (Intel Xeon).", "PBEsol relaxation and displacements, in VASP, in the small cell (96 atoms): 554 s on 16 vCPUs (AMD EPYC).", "RPBE relaxation and displacements, in VASP, in the small cell (96 atoms): 432 s on 16 vCPUs (Intel Xeon).", "r²SCAN single point at another spin, in VASP, in the small cell (96 atoms): 128 s on 16 vCPUs (Intel Xeon)."]}